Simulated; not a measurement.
{"formula": "Sb2Te3", "space_group": "R-3m", "property": "relaxed structure and formation energy", "method": {"name": "r²SCAN+rVV10", "program": "dft", "known_error": "On layered crystals in our tests, it missed measured formation enthalpies by 0.08 eV per atom and volumes by 1.9% on average. Its competing phases and elements may have used one too. Put on one zero, their energies agreed within 0.13 meV per atom in nine of ten, but about one magnetic run in fifty ended in another state."}, "notes": ["The values with spin–orbit coupling rest on a further run, with no atom moved. All the others leave it out.", "The hull is built from a list of measured and predicted phases of these elements, in the same method. Most of those were relaxed by a learned potential and then loosely by DFT, which in a few left the potential's cell as it was.", "A label such as Te1 counts that element's sites, in the structure's order.", "The formation energy is relative to rhombohedral Sb and trigonal Te.", "Its two gaps alone don't show whether spin–orbit coupling has inverted the bands.", "Without spin–orbit coupling, a narrow gap in r²SCAN+rVV10 of a compound of Sb, Te, Hg or Tl can be too wide as well as too narrow.", "With spin–orbit coupling a gap in r²SCAN+rVV10 is usually too narrow, unless the bands are inverted, so it needn't be nearer the real one than the gap without."], "caution": "Some of these results are doubtful; see the notes after them.", "values": {"formation_energy_eV_per_atom": -0.134, "energy_above_hull_meV_per_atom": 0, "cohesive_energy_eV_per_atom": 2.75, "band_gap_eV": 0.29, "gap_is_direct": true, "least_direct_gap_eV": 0.29, "density_g_per_cm3": 6.33, "volume_Å3_per_atom": 32.84, "magnetic_order": "none", "formation_energy_with_spin_orbit_eV_per_atom": -0.125, "band_gap_with_spin_orbit_eV": 0.09, "least_direct_gap_with_spin_orbit_eV": 0.12, "dimensions_of_bonding": 2, "is_polar": false, "nearest_neighbours_Å": {"Sb–Te": 3.0}, "neighbours": {"Sb": "6 Te (3 at 3.00 and 3 at 3.17 Å) [SbTe₆ octahedron, angles 85 to 92°]", "Te1": "6 Sb at 3.17 Å", "Te2": "3 Sb at 3.00 Å"}, "lowest_mixture_of_other_formulas": [{"formula": "Sb8Te9", "space_group": "R-3m", "share_of_atoms": 0.85, "formation_energy_eV_per_atom": -0.115}, {"formula": "Te", "share_of_atoms": 0.15}], "energy_above_that_mixture_meV_per_atom": -36}, "measured": ["Measured at 302 K: a = 4.264 Å and c = 30.458 Å (Anderson and Krause, Acta Crystallographica B, 1974; COD 9007590). The relaxed volume is 2.7% larger. In the measured cell, the relaxed fractional coordinates put every atom within 0.07 Å of its measured place.", "The measured enthalpy of formation is −0.122 eV per atom, at 298 K, by electromotive force measurements, taken here to be of the form with space group R-3m (Aliyev et al., Azerbaijan Chemical Journal, 2021).", "The measured band gap is 0.19 eV, at 4.2 K, by Landau-level spectroscopy, on a film, taken here to be of the form with space group R-3m (Mohelsky et al., arXiv:2312.07402, 2023).", "The measured topological class is that of a strong topological insulator, at 300 K, by spin-resolved photoemission, on a single crystal (Pauly et al., arXiv:1201.4323, 2012).", "The measured hole mass is 0.11 ± 0.02 mₑ, in the basal plane, an in-plane cyclotron mass at the Fermi level, from Shubnikov–de Haas oscillations, on a film (Mohelsky et al., arXiv:2312.07402, 2023).", "The measured bulk modulus is 40 GPa, from an equation of state (quoted by Sun et al., arXiv:2611.26010, 2026).", "The measured longitudinal speed of sound is 2.95 km/s, at 300 K, by resonant ultrasound spectroscopy, on a polycrystal (Peng, thesis, 2021).", "The measured transverse speed of sound is 1.75 km/s, at 300 K, by resonant ultrasound spectroscopy, on a polycrystal (Peng, thesis, 2021).", "The measured Debye temperature is 160 K (quoted by Chen et al., arXiv:1112.1608, 2011).", "The measured melting point is 893 K (quoted by Seko et al., arXiv:1310.1546, 2013).", "The measured heat capacity is about 25 J/(K·mol of atoms), near 300 K, by relaxation calorimetry (Dutta et al., arXiv:1207.0073, 2012).", "The measured Grüneisen parameter is 1.7, at 295 K, from expansion, compressibility and heat capacity, on a powder (Bessas et al., Physical Review B, 2012).", "The measured highest Raman-active phonon that isn't an LO mode is 165 cm⁻¹, at room temperature, by Raman spectroscopy, on a single crystal (Sultana et al., arXiv:1804.02131, 2018).", "The measured electronic permittivity is 51, in the basal plane, at 300 K (quoted by Richter et al., Physica Status Solidi B, 1977).", "The measured isomer shift of its Sb atoms is −6.7 ± 0.2 mm/s, against InSb at liquid-nitrogen temperature, by Mössbauer spectroscopy (Della Valle, thesis, 1971).", "A measured enthalpy of formation is usually for about 298 K, and from the elements in their standard states. It includes zero-point motion and the heat that the compound and its elements take up from 0 K, which a calculated formation energy leaves out.", "A measured gap includes the effects of vibrations and of spin–orbit coupling, which usually narrow it, and an optical one is lower again by the exciton's binding. Where the gap is indirect, a value that isn't said to be direct or indirect may be the lowest direct gap.", "Measured: band gap 0.3 eV (300 K).", "Measured: band gap 0.26 eV (rhombohedral tetradymite-type, 4.2 K, tunnelling spectroscopy).", "Measured: band gap 0.3 eV (rhombohedral).", "Measured: cohesive energy 2.53 eV per atom (heats of formation).", "Measured: density 6.52 g/cm³.", "Measured: density 6.5 g/cm³ (rhombohedral).", "Measured: density 6.5 g/cm³ (300 K).", "Measured: formation enthalpy -0.1171 eV/atom (273 K, metal solution calorimetry).", "Measured: formation enthalpy -14 kcal/mol (reduced to 298 K from high-temperature data, EMF).", "Measured: formation enthalpy -56.5 kJ/mol (rhombohedral, 298 K).", "Measured: volume 31.24 Å³/atom (diffraction).", "Measured: volume 31.97 Å³/atom (302 K, diffraction)."], "structure": {"cell": {"a": 4.284, "c": 30.999}, "sites": [["Sb", "6c", 0, 0, 0.3971], ["Te", "3a", 0, 0, 0], ["Te", "6c", 0, 0, 0.2148]], "relaxed_in": "r²SCAN+rVV10", "before_relaxation": {"source": "a measured one from the Crystallography Open Database", "space_group": "R-3m", "cell": {"a": 4.264, "c": 30.458}, "sites": [["Sb", "6c", 0, 0, 0.3988], ["Te", "3a", 0, 0, 0], ["Te", "6c", 0, 0, 0.2128]]}}, "notes_on_the_results": {"notes": ["DFT reaches this structure both by itself and after a learned potential has taken the relaxation's first steps. No distortion of lower symmetry was looked for, except any that an order of spins or orbitals brings, so the crystal may be unstable against one.", "With a gap as narrow as this crystal's, r²SCAN+rVV10 can put the wrong valley lowest, as it does in Ge.", "Through its 6 Te, Sb shares edges with 9 Sb, and corners with 3 Sb (Sb–Te–Sb 180°).", "The strongest bonds, judged by their lengths, form layers, and the shortest contact between those is Te–Te at 3.88 Å.", "Learned potentials relaxed some other structures of this formula and put them higher, and DFT didn't calculate them, so one may still be lower. The nearest are in space groups Pnma, C2/m and C2/c, and are estimated to lie about 40, 50 and 110 meV per atom higher.", "The relaxed crystal is itself among the listed phases, one from the Materials Project, and the Materials Project or the COD lists a sample in its space group.", "No moments survive from a start with parallel spins.", "The band gap is direct, at Γ."]}, "run_times": {"relaxation_and_ground_state": ["r²SCAN+rVV10 single point, 5 runs (5 atoms): from 3 s (100 k-points) to 15 s (100 k-points, spin-polarised, light settings) on 4 vCPUs (Intel Xeon), summing to 41 s.", "r²SCAN+rVV10 relaxation, 4 runs (5 atoms): from 5 s (64 k-points, 5 steps) to 18 s (121 k-points, 7 steps) on 4 vCPUs (Intel Xeon), summing to 45 s.", "r²SCAN+rVV10 relaxation (5 atoms, 338 k-points, 6 steps): 7 s on 16 vCPUs (Intel Xeon).", "r²SCAN+rVV10 single point with band energies (5 atoms, 169 k-points, bands at 88 k-points): 7 s on 16 vCPUs (Intel Xeon).", "r²SCAN+rVV10 single point with band energies, 2 runs (5 atoms, 169 k-points): 4 s (bands at 22 k-points) and 5 s (bands at 23 k-points) on 4 vCPUs.", "r²SCAN+rVV10+SOC single point with band energies (5 atoms, 100 k-points, bands at 9 k-points): 5 s on 16 vCPUs (Intel Xeon).", "r²SCAN+rVV10+SOC single point with band energies (5 atoms, 100 k-points, with a search for the band edges over many further k-points): 4 s on one H100 GPU.", "Together these used 11 vCPU-minutes and 4 s of an H100."]}}